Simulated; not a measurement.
{"formula": "Cs2Ag2TiS4", "space_group": "P4_2/mcm", "property": "an insulator's quasiparticle gap, as photoemission measures it", "method": {"name": "a repeat of G₀W₀, starting from the crystal as relaxed in r²SCAN+rVV10", "program": "VASP 6.6.1", "settings": {"start": "r²SCAN"}, "as_run": ["G₀W₀ was repeated only on a coarser k-mesh and with the smaller bases, with no estimate of the repeat's own error. The corrections for finer meshes and for the largest basis are our DFT code's in both results, and are unchecked."], "by_quantity": ["band gap, least direct gap: G₀W₀ from r²SCAN"], "the_first_calculation_in_general": "One step of many-body perturbation theory corrects a starting functional's band edges for screened exchange and correlation. Excitons, phonons and spin–orbit coupling, which usually lower absorption edges, are left out. Started from r²SCAN it averaged 0.1 eV above 24 simple solids' measured gaps, and started from HSE06 0.3, scattering by 0.2. From r²SCAN, shallow filled d levels left gaps too narrow, by 1.4 eV in CuCl and 0.5 in ZnO, probably partly because our basis is incomplete. Our DFT code calculates the quasiparticle levels. Our own scripts extrapolate them in plane waves and k-points, interpolate the corrections onto the crystal's denser bands, and for heavy atoms may estimate spin–orbit coupling from its effect in r²SCAN."}, "notes": ["VASP repeated G₀W₀ from r²SCAN on the ground state's structure, with its own PAW files, on 2 k-points. VASP also repeated the runs that extrapolate the basis, up to a cutoff of 165 eV in the screening, on a coarse mesh. The corrections for finer meshes and higher cutoffs are our DFT code's."], "caution": "Some of these results are doubtful; see the notes after them.", "structure": {"cell": {"a": 6.005, "c": 13.597}, "sites": [["Cs", "4i", 0.2714, 0.2714, 0], ["Ag", "4e", 0, 0.5, 0.25], ["Ti", "2b", 0, 0, 0.25], ["S", "8o", 0.2158, 0.2158, 0.3513]], "relaxed_in": "r²SCAN+rVV10", "starting_structure": "a measured one from the Crystallography Open Database"}, "values": {"band_gap_by_G₀W₀_from_r²SCAN_in_eV": 2.91, "least_direct_gap_by_G₀W₀_from_r²SCAN_in_eV": 3.3, "excess_of_the_least_direct_gap_over_the_band_gap_by_G₀W₀_from_r²SCAN_in_eV": 0.39}, "notes_on_the_results": {"notes": ["Band gap by G₀W₀: 2.91 eV with VASP's runs in place of those of our DFT code, against 2.88 from our DFT code alone. The least direct gap is 3.30 eV, against 3.29.", "G₀W₀ was repeated only on a coarser k-mesh and with the smaller bases, with no estimate of the repeat's own error. The corrections for finer meshes and for the largest basis are our DFT code's in both results, and are unchecked."]}, "run_times": {"this_calculation": ["VASP, G₀W₀@r²SCAN quasiparticle energies with their ground state, 2 runs (18 atoms, 2 k-points): 16 min (1,200 bands, 100 eV screening cutoff) and 19 min (1,296 bands, 105 eV screening cutoff) on 16 vCPUs.", "VASP, G₀W₀@r²SCAN quasiparticle energies with their ground state (18 atoms, 2 k-points, 2,460 bands, 165 eV screening cutoff): 41 min on 60 vCPUs (Intel Xeon).", "Together these used 50 vCPU-hours."]}}